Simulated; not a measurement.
{"formula": "SrLa2Zn3", "space_group": "P4/mmm", "property": "electric field gradients and quadrupole couplings", "method": {"name": "r²SCAN", "program": "dft", "known_error": "In our tests on 74 crystals, 83 quadrupole couplings of various elements lay typically 10% from the measured ones, and within 25% four times in five, though small ones can be far off."}, "notes": ["The gradients are for atoms at rest. Vzz is the tensor's principal value of largest size. A coupling is the size of eQVzz/h, for the isotope's tabulated quadrupole moment Q (Stone, IAEA, INDC(NDS)-0833, 2021). A site's number counts its element's sites in the structure's order."], "caution": "Some of these results are doubtful; see the notes after them.", "values": {"sites": {"Sr": {"Vzz_1e21_V_per_m2": -2.95, "asymmetry": 0.0, "isotope": "87Sr", "quadrupole_coupling_size_MHz": 21.7, "highest_NQR_line_MHz": 3.62}, "La": {"Vzz_1e21_V_per_m2": 3.18, "asymmetry": 0.0, "Vzz_axis": "along c", "isotope": "139La", "quadrupole_coupling_size_MHz": 15.8, "highest_NQR_line_MHz": 3.39}, "Zn1": {"Vzz_1e21_V_per_m2": 0.55, "asymmetry": 0.0, "isotope": "67Zn", "quadrupole_coupling_size_MHz": 1.63, "highest_NQR_line_MHz": 0.488}, "Zn2": {"Vzz_1e21_V_per_m2": -0.39, "asymmetry": 0.0, "isotope": "67Zn", "quadrupole_coupling_size_MHz": 1.15, "highest_NQR_line_MHz": 0.345}}}, "structure": {"cell": {"a": 3.8, "c": 11.368}, "sites": [["Sr", "1a", 0, 0, 0], ["La", "2g", 0, 0, 0.3393], ["Zn", "1d", 0.5, 0.5, 0.5], ["Zn", "2h", 0.5, 0.5, 0.1832]], "relaxed_in": "r²SCAN", "starting_structure": "a calculated one from the Alexandria database"}, "ground_state": {"method": "r²SCAN", "program": "dft", "energy_above_hull_meV_per_atom": 27, "magnetic_order": "none"}, "notes_on_the_results": {"notes": ["At Sr, Zn1 and Zn2, a coarser mesh of k-points may change the gradient by up to a quarter, or by 0.04 × 10²¹ V/m² where it is small."]}, "run_times": {"this_property": ["r²SCAN single point with electric field gradients (6 atoms, 2,250 k-points): 13 s on 16 vCPUs (AMD EPYC).", "r²SCAN single point with electric field gradients (6 atoms, 1,152 k-points): 23 s on 4 vCPUs (AMD EPYC).", "Together these used 5.0 vCPU-minutes."]}}